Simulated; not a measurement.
{"formula": "Rh2HfAl", "space_group": "Fm-3m", "property": "a calculation that gave no result", "of": {"calculation": "magnetocrystalline anisotropy", "settings": {"functional": "r2SCAN", "self-consistent": false}}, "method": {"name": "magnetocrystalline anisotropy, for the crystal as relaxed in r²SCAN", "program": "dft"}, "caution": "The crystal's structure or ground state is in some doubt; see the notes after the results.", "structure": {"cell": {"a": 6.262}, "sites": [["Rh", "8c", 0.25, 0.25, 0.25], ["Hf", "4a", 0, 0, 0], ["Al", "4b", 0.5, 0.5, 0.5]], "relaxed_in": "r²SCAN", "starting_structure": "a calculated one from the Materials Project"}, "ground_state": {"method": "r²SCAN", "program": "dft", "energy_above_hull_meV_per_atom": 20, "magnetic_order": "ferromagnetic", "kind_of_order_is_decided_in_this_method": false}, "notes_on_the_results": {"notes": ["No orbital moments are given, since the spins' response to spin–orbit coupling could not be solved. By its cubic symmetry the crystal has no anisotropy of second order.", "The remaining notes are on the crystal's structure and ground state.", "The crystal lies 20 meV per atom above another structure of this formula, one from OQMD in space group I4/mmm.", "The magnetic order is undecided, since the lowest states are too close to rank with confidence. DFT often gives a metal weak moments that the real one lacks, so this one's may not be real.", "The moments vanish in a run with spin–orbit coupling, so the magnetic order that is given may exist only without it."]}, "run_times": {"this_calculation": ["r²SCAN single point with force-theorem magnetic anisotropy, stopped by an error (4 atoms, 9×9×9 k-mesh, spin-polarised): 7 s on 16 vCPUs (AMD EPYC)."]}}